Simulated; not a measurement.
{"formula": "Cr2FeGe", "space_group": "Ama2", "property": "relaxed structure and formation energy", "method": {"name": "r²SCAN", "program": "dft", "known_error": "On magnetic metals in our tests, it missed measured formation enthalpies by 0.08 eV per atom and volumes by 2% on average. Its competing phases and elements may have used any of our builds. Put on one zero, their energies agreed within 0.13 meV per atom in nine of ten, but about one magnetic run in fifty ended in another state."}, "notes": ["A learned potential took the relaxation's first steps, and DFT finished it. No distortion of lower symmetry was looked for, except any that an order of spins or orbitals brings, so the crystal may be unstable against one.", "The hull is built from a list of measured and predicted phases of these elements, in the same method. Most of those were relaxed by a learned potential and then loosely by DFT, which in a few left the potential's cell as it was.", "In our tests the cohesive energies of 22 transition metals missed by 0.4 eV per atom on average, and a compound carries its elements' errors in proportion.", "The states at the Fermi level are averaged over about 0.1 eV.", "A label such as Cr1 counts that element's sites, in the structure's order.", "Our list of phases has no other structure of this formula, so none was compared.", "r²SCAN puts the magnetic metals Cr, Fe and Co too low in energy beside many of their compounds, so one that has been made can seem unstable, most of all where that element is among its competing phases. In our tests, the formation energies of CoSb, Co₂P, Zr₂Co, HfCo₂, FeGe, FeSi and Cr₃Si lay about 0.1 to 0.2 eV per atom above measured ones, but those of Pt's alloys with Cr or Fe (CrPt₃, FePt, FePt₃ and Fe₃Pt) lay about as far below.", "r²SCAN can give a metal moments that are too large, or that the real one lacks, and can choose the wrong order.", "r²SCAN's large moments on Cr made several metals' volumes over 5% too large in our tests."], "caution": "Some of these results are doubtful; see the notes after them.", "values": {"formation_energy_eV_per_atom": 0.092, "energy_above_hull_meV_per_atom": 123, "cohesive_energy_eV_per_atom": 3.79, "band_gap_eV": 0.0, "states_at_fermi_level_per_eV_per_atom": 0.54, "unenhanced_sommerfeld_coefficient_mJ_per_K2_per_mol_of_atoms": 1.27, "density_g_per_cm3": 7.29, "volume_Å3_per_atom": 13.25, "magnetic_order": "antiferromagnetic", "kind_of_order_is_decided_in_this_method": true, "net_moment_μB_per_formula_unit": 0.0, "dimensions_of_bonding": 3, "is_polar": true, "nearest_neighbours_Å": {"Cr–Cr": 2.3, "Cr–Fe": 2.39, "Fe–Ge": 2.57}, "neighbours": {"Cr1": "6 Cr (2 at 2.30, 2 at 2.90 and 2 at 2.94 Å, the nearest two 180° apart), 4 Ge (2 at 2.65 and 2 at 2.67 Å) and 4 Fe (2 at 2.87 and 2 at 2.96 Å)", "Cr2": "4 Fe (1 at 2.39, 1 at 2.40 and 2 at 2.86 Å), 4 Ge (2 at 2.63, 1 at 2.67 and 1 at 2.69 Å) and 6 Cr (2 at 2.82, 2 at 2.90 and 2 at 2.94 Å)", "Fe": "8 Cr (2 at 2.39 to 2.40 and 6 at 2.86 to 2.96 Å), 4 Ge (2 at 2.57, 1 at 2.65 and 1 at 2.71 Å) and 2 Fe at 2.89 Å", "Ge": "4 Fe (2 at 2.57, 1 at 2.65 and 1 at 2.71 Å) and 8 Cr at 2.63 to 2.69 Å [icosahedron]"}, "lowest_mixture_of_other_formulas": [{"formula": "Cr5Ge3", "space_group": "I4/mcm", "share_of_atoms": 0.444, "formation_energy_eV_per_atom": -0.012, "structure_is_from": "the Materials Project"}, {"formula": "Fe3Ge", "space_group": "Pm-3m", "share_of_atoms": 0.333, "formation_energy_eV_per_atom": -0.075, "structure_is_from": "the Materials Project"}, {"formula": "Cr", "share_of_atoms": 0.222}], "energy_above_that_mixture_meV_per_atom": 123}, "structure": {"cell": {"a": 4.608, "b": 6.742, "c": 6.822}, "sites": [["Cr", "4a", 0, 0, 0], ["Cr", "4b", 0.25, 0.1208, 0.3722], ["Fe", "4b", 0.25, 0.3708, 0.1208], ["Ge", "4b", 0.25, 0.2427, 0.7445]], "relaxed_in": "r²SCAN", "before_relaxation": {"source": "a guess, made by putting other elements into another crystal's structure, and relaxing or resizing it with learned potentials", "space_group": "Ama2", "cell": {"a": 4.582, "b": 6.649, "c": 6.628}, "sites": [["Cr", "4a", 0, 0, 0], ["Cr", "4b", 0.25, 0.1258, 0.3827], ["Fe", "4b", 0.25, 0.3826, 0.138], ["Ge", "4b", 0.25, 0.2529, 0.7554]]}}, "notes_on_the_results": {"notes": ["The formation energy is relative to antiferromagnetic bcc Cr, ferromagnetic bcc Fe and diamond Ge.", "The relaxed crystal is itself among the listed phases, one built by analogy with a form of V₂FeGe.", "In its magnetic order, a distortion shifts atoms by up to 0.10 Å, which is averaged out in the structure that is given."]}, "run_times": {"relaxation_and_ground_state": ["The learned potential PET-OMat, first guess at the structure, which DFT may not use (8 atoms): 13 s on 4 vCPUs (AMD EPYC).", "r²SCAN single point, 4 runs (8 atoms, spin-polarised): from 1.8 min (96 k-points) to 8.8 min (288 k-points, light settings) on 4 vCPUs (Intel Xeon), summing to 22 min.", "r²SCAN relaxation (8 atoms, 384 k-points, spin-polarised, 6 steps): 3.7 min on 16 vCPUs (Intel Xeon).", "r²SCAN single point, 25 runs (light settings): from 16 s (8 atoms, 320 k-points) to 86 s (8 atoms, 320 k-points, spin-polarised) on 4 vCPUs (Intel Xeon), summing to 21 min.", "r²SCAN single point, 19 runs (spin-polarised): from 13 s (8 atoms, 288 k-points, light settings) to 98 s (16 atoms, 448 k-points) on 16 vCPUs (Intel Xeon), summing to 12 min.", "r²SCAN relaxation, 4 runs (spin-polarised): from 35 s (8 atoms, 360 k-points, 7 steps) to 97 s (8 atoms, 384 k-points, 8 steps) on 16 vCPUs (Intel Xeon), summing to 4.0 min.", "r²SCAN single point with band energies, 2 runs (8 atoms, 896 k-points, bands at 507 k-points, spin-polarised): 52 s to 2.9 min each on 16 vCPUs.", "Together these used 9.0 vCPU-hours."]}}